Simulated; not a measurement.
{"formula": "Cs2NpSnTe4", "space_group": "P2/m", "property": "magnetic ground state among collinear orders", "method": {"name": "r²SCAN+rVV10", "program": "dft", "known_error": "On compounds of Ce, Yb and the actinides in our tests, it told rightly whether a magnet has a net moment or is an antiferromagnet in 29 of 41, and gave moments to 30 of 43 that have no magnetic order."}, "notes": ["The moments are spins alone, and a site's is that within a sphere whose radius is about 0.4 of its atom's shortest bond.", "A label such as Te1 counts that element's sites, in the structure's order.", "The values with spin–orbit coupling rest on a further run, with no atom moved and the spins started along c. All the others leave it out. A small change in an actinide's spin doesn't show that the coupling matters little.", "A partly filled 5f shell has several states in r²SCAN, and a calculation can end in one that is up to 0.1 eV per atom above the lowest, with another gap and another ranking of the magnetic orders.", "The moments on neptunium are the spins alone, without the orbital moment, which opposes the spin and is usually as large or larger. The real moments on neptunium, and their order, may be quite different, or they may vanish."], "caution": "Some of these results are doubtful; see the notes after them.", "structure": {"cell": {"a": 8.035, "b": 4.588, "c": 9.091, "beta": 106.37}, "sites": [["Cs", "1a", 0, 0, 0], ["Cs", "1e", 0.5, 0.5, 0], ["Np", "1f", 0, 0.5, 0.5], ["Sn", "1g", 0.5, 0, 0.5], ["Te", "2m", 0.2227, 0, 0.6887], ["Te", "2n", 0.258, 0.5, 0.3115]], "relaxed_in": "r²SCAN+rVV10", "starting_structure": "a calculated one from the Alexandria database"}, "values": {"magnetic_order": "antiferromagnetic", "kind_of_order_is_decided_in_this_method": true, "net_moment_μB_per_formula_unit": 0.0, "site_moments_μB": {"Np": [3.38, -3.38], "Te1": [0.08, -0.08], "Te2": [0.07, -0.07]}, "with_spin_orbit": {"sizes_of_spin_moments_μB": {"Np": 3.19}}, "without_it_on_the_same_k_points": {"sizes_of_spin_moments_μB": {"Np": 3.38}}, "list_of_orders": [{"order": "the ground state's order (spins opposed in none of the Np–Np pairs at 4.58 Å, all at 8.04 Å and all at 9.09 Å)", "energy_meV_per_magnetic_atom": -7.9}, {"order": "spins opposed in none of the Np–Np pairs at 4.58 Å, all at 8.04 Å and none at 9.09 Å", "energy_meV_per_magnetic_atom": -7.3}, {"order": "spins opposed in all of the Np–Np pairs at 4.58 Å, all at 8.04 Å and none at 9.09 Å", "energy_meV_per_magnetic_atom": -4.1}, {"order": "spins opposed in all of the Np–Np pairs at 4.58 Å, all at 8.04 Å and all at 9.09 Å", "energy_meV_per_magnetic_atom": -4.0}, {"order": "parallel spins", "energy_meV_per_magnetic_atom": 0}]}, "ground_state": {"method": "r²SCAN+rVV10", "program": "dft", "energy_above_hull_meV_per_atom": 54}, "notes_on_the_results": {"notes": ["By their coarse meshes of k-points, the list's energies can be several meV off.", "Spins are parallel out to 4.59 Å, and opposed in all of the Np–Np pairs at 8.03 Å and in all at 9.09 Å. The spins form alternating (1 0 −1) layers, 6.8 Å apart.", "This is the lowest state found from eight collinear starts. The list's distances and energies, per Np, are from rougher runs with fewer k-points, on the structure relaxed from parallel spins. With the two compared states relaxed and with the full k-points, this state lies 7.8 meV per Np below parallel spins. The list leaves out further states, from −0.5 up.", "In r²SCAN+rVV10, a gap as narrow as this crystal's is often half the real one, or less."]}}